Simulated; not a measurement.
{"formula": "K4La3ScTe8", "space_group": "R-3m", "property": "electric field gradients and quadrupole couplings", "method": {"name": "r²SCAN+rVV10", "program": "dft", "known_error": "In our tests on 74 crystals, 83 quadrupole couplings of various elements lay typically 10% from the measured ones, and within 25% four times in five, though small ones can be far off."}, "notes": ["The gradients are for atoms at rest. Vzz is the tensor's principal value of largest size. A coupling is the size of eQVzz/h, for the isotope's tabulated quadrupole moment Q (Stone, IAEA, INDC(NDS)-0833, 2021). A site's number counts its element's sites in the structure's order.", "Spin–orbit coupling is left out, which can move the gradients at and beside Te. In our tests it moved some heavy elements' by next to nothing, and Bi's in Bi₂Se₃ by over half.", "The remaining notes are on the crystal's structure and ground state.", "The gap in r²SCAN+rVV10 is typically 20 to 30% too narrow, by our tests.", "With spin–orbit coupling a gap in r²SCAN+rVV10 is usually too narrow, so it needn't be nearer the real one than the gap without."], "values": {"sites": {"K1": {"Vzz_1e21_V_per_m2": -0.53, "asymmetry": 0.0, "isotope": "39K", "quadrupole_coupling_size_MHz": 0.776, "highest_NQR_line_MHz": 0.388}, "K2": {"Vzz_1e21_V_per_m2": -0.82, "asymmetry": 0.39, "isotope": "39K", "quadrupole_coupling_size_MHz": 1.19, "highest_NQR_line_MHz": 0.61}, "La": {"Vzz_1e21_V_per_m2": 2.81, "asymmetry": 0.3, "isotope": "139La", "quadrupole_coupling_size_MHz": 14.0, "highest_NQR_line_MHz": 2.98}, "Sc": {"Vzz_1e21_V_per_m2": -0.12, "asymmetry": 0.0, "Vzz_axis": "along c", "isotope": "45Sc", "quadrupole_coupling_size_MHz": 0.64, "highest_NQR_line_MHz": 0.137}, "Te1": {"Vzz_1e21_V_per_m2": 1.95, "asymmetry": 0.0}, "Te2": {"Vzz_1e21_V_per_m2": 9.98, "asymmetry": 0.14}}}, "structure": {"cell": {"a": 9.179, "c": 24.264}, "sites": [["K", "3a", 0, 0, 0], ["K", "9e", 0.5, 0, 0], ["La", "9d", 0.5, 0, 0.5], ["Sc", "3b", 0, 0, 0.5], ["Te", "6c", 0, 0, 0.2413], ["Te", "18h", 0.1566, 0.8434, 0.5707]], "relaxed_in": "r²SCAN+rVV10", "starting_structure": "a calculated one from the Alexandria database"}, "ground_state": {"method": "r²SCAN+rVV10", "program": "dft", "energy_above_hull_meV_per_atom": 21, "magnetic_order": "none"}, "run_times": {"this_property": ["r²SCAN+rVV10 single point with electric field gradients (16 atoms, 4×4×4 k-mesh): 32 s on 4 vCPUs (Intel Xeon)."]}}